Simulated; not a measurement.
{"formula": "GdNi2Hg", "space_group": "Pmma", "property": "Bader charges", "method": {"name": "r²SCAN, with Bader's analysis of the density", "program": "our DFT code", "known_error": "In our tests on over 100 crystals, our DFT code's and VASP's mean charges of an element differed by 0.01 e in the median, and by about 0.3 e at most, in perchlorates, where our DFT code's match a calculation with all the electrons."}, "notes": ["Sites are numbered by element in the order of the structure's list, and are given only where an element's atoms differ by 0.05 e or more.", "A Bader charge is not an oxidation state: in a salt it's usually smaller, and in an alloy it also counts how the atoms share the space.", "Our own script averages the atoms' charges, and gives any maximum of the density on a bond between two like atoms of a non-metal or metalloid to those atoms.", "Electrons between the atoms, as in an electride, count as an atom's unless the density has a maximum there.", "The values leave out spin–orbit coupling.", "The remaining notes are on the crystal's structure and ground state.", "r²SCAN can choose the wrong magnetic order in a metal."], "caution": "The crystal's structure or ground state is in some doubt; see the notes after the results.", "structure": {"cell": {"a": 4.98, "b": 3.991, "c": 7.027}, "sites": [["Gd", "2e", 0.25, 0, 0.2792], ["Ni", "2b", 0, 0.5, 0], ["Ni", "2e", 0.25, 0, 0.9033], ["Hg", "2f", 0.25, 0.5, 0.6465]], "relaxed_in": "r²SCAN", "starting_structure": "a calculated one, made by putting other elements into a structure from the Materials Project or the Crystallography Open Database and relaxing it with the learned potential PET-OMat"}, "values": {"mean_charges_e": {"Gd": 1.51, "Ni": -0.36, "Hg": -0.8}, "charges_of_unlike_sites_e": {"Ni1": -0.32, "Ni2": -0.39}, "mean_basin_volumes_Å3": {"Gd": 17.5, "Ni": 13.3, "Hg": 25.7}}, "ground_state": {"method": "r²SCAN", "program": "our DFT code", "energy_above_hull_meV_per_atom": 0, "magnetic_order": "antiferromagnetic", "kind_of_order_is_decided_in_this_method": false}, "notes_on_the_results": {"notes": ["The remaining notes are on the crystal's structure and ground state.", "The magnetic order is undecided, since the lowest states are too close to rank with confidence."]}, "run_times": {"this_property": ["Our DFT code, r²SCAN single point with Bader charges (16 atoms, 330 k-points, spin-polarised): 33 s on 16 vCPUs (AMD EPYC)."]}}